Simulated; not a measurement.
{"formula": "Mg3In3Sn2", "space_group": "Pmmm", "property": "orbital make-up of the electronic states", "method": {"name": "r²SCAN, with Löwdin's projections of the states", "program": "our DFT code", "known_error": "In our tests on 61 crystals, our DFT code and VASP agreed within 0.05 eV on a centre and 1 point on a share nine times in ten, but another choice of orbitals often changes a share by 10 to 60% of itself, and typically moves a centre by 0.1 eV, or by 0.3 for an early metal's d and 0.7 for a metal's p."}, "notes": ["Our DFT code projects the states on free atoms' orbitals, made orthogonal by Löwdin's method, and our own script averages over energy, so counts and shares are approximate.", "A shell's centre is the mean energy of the middle 80% of its filled states, over all its element's atoms, and its marks are the means around their 10% and 90% points. Its count includes its share of the bonds, so a formally empty shell has one too.", "Energies are from the Fermi level, and states are counted down to −17 eV. A shell may have gaps between its marks, so its centre is a mean and needn't be a level. Weight in a distant band can pull a mark far out, and the centre too.", "Densities of states are of both spins, and are converged to about 5%, except beside narrow peaks and in dips. Those at the Fermi level are averaged over about 0.1 eV, so beside a steep edge they take in its tail.", "The rest of the states lies in shells that aren't named, such as most elements' outer s, or in no orbital, as between the atoms. Most metals' empty p shells aren't projected on, so their neighbours' counts and shares take in part of that weight.", "These states are calculated without spin–orbit coupling, which would split In 5p and Sn 5p.", "The remaining notes are on the crystal's structure and ground state.", "r²SCAN puts grey tin, the reference for Sn, about 0.1 eV per atom too far below white tin, the metal (against the real difference in Mehl et al., arXiv:2010.07168). So a metal's formation energy can be about 0.1 eV too high for each Sn atom, as our fit to measured intermetallics also finds, with a wide scatter. That changes its energy above the hull only where elemental Sn is a competing phase."], "values": {"filled_shells": {"In 5s": {"electrons_per_atom": 1.4, "centre_eV": -5.06, "lower_mark_eV": -8.8, "upper_mark_eV": -1.1}, "In 5p": {"electrons_per_atom": 2.3, "centre_eV": -3.53, "lower_mark_eV": -8.2, "upper_mark_eV": -0.7}, "Sn 5s": {"electrons_per_atom": 1.6, "centre_eV": -6.99, "lower_mark_eV": -9.4, "upper_mark_eV": -2.1}, "Sn 5p": {"electrons_per_atom": 3.1, "centre_eV": -2.93, "lower_mark_eV": -6.4, "upper_mark_eV": -0.6}}, "states_at_the_fermi_level_per_eV_per_atom": 0.4, "mean_states_per_eV_per_atom_in_ranges_from_the_fermi_level": {"−1.5 to 0 eV": 0.39, "−0.3 to 0 eV": 0.39, "0 to 0.3 eV": 0.39, "0 to 1.5 eV": 0.43}, "shares_at_the_fermi_level_percent": {"In 5p": 31, "Sn 5p": 30, "In 5s": 13, "Sn 5s": 5, "the rest": 21}, "states_at_the_fermi_level_per_eV_per_atom_of_its_element": {"In 5s": 0.14, "In 5p": 0.33, "Sn 5s": 0.08, "Sn 5p": 0.48}}, "structure": {"cell": {"a": 4.367, "b": 4.554, "c": 9.631}, "sites": [["Mg", "1a", 0, 0, 0], ["Mg", "2r", 0, 0.5, 0.2494], ["In", "1c", 0, 0, 0.5], ["In", "1f", 0.5, 0.5, 0], ["In", "1h", 0.5, 0.5, 0.5], ["Sn", "2s", 0.5, 0, 0.2366]], "relaxed_in": "r²SCAN", "starting_structure": "a calculated one from the Alexandria database"}, "ground_state": {"method": "r²SCAN", "program": "our DFT code", "energy_above_hull_meV_per_atom": 81, "magnetic_order": "none"}, "notes_on_the_results": {"notes": ["Within 1.5 eV of the Fermi level the density of states, per eV and atom and averaged over about 0.1 eV, is highest (0.47) at +1.20 eV. Within 1.5 eV of the Fermi level it is lowest (0.35) at −0.50 eV."]}, "run_times": {"this_property": ["Our DFT code, r²SCAN single point with density of states (8 atoms, 256 k-points, 1,575-point k-mesh for the density of states): 24 s on 16 vCPUs (AMD EPYC)."]}}